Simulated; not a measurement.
{"formula": "Li2CoP2O7", "space_group": "C2/c", "property": "electric field gradients and quadrupole couplings", "method": {"name": "r²SCAN+U (U = 2.3 eV on Co)", "program": "dft", "known_error": "In our tests on 74 crystals, none a known magnet or with a U, 83 quadrupole couplings lay typically 10% from the measured ones, but small ones can be far off, and in four salts with nearly degenerate d orbitals Fe's Mössbauer splittings were mostly 1.6 to 3 times too large."}, "notes": ["The gradients are for atoms at rest. Vzz is the tensor's principal value of largest size. A coupling is the size of eQVzz/h, for the isotope's tabulated quadrupole moment Q (Stone, IAEA, INDC(NDS)-0833, 2021). A site's number counts its element's sites in the structure's order.", "The gradients are those of the magnetic state, whose order, uneven filling of the orbitals or slight distortion can give a site a gradient or an asymmetry that the structure's symmetry forbids. Where it makes a site's atoms differ, the largest is given. An NQR line leaves out the hyperfine field of that order, which would split it.", "The remaining notes are on the crystal's structure and ground state.", "In our tests on oxides, the gap in r²SCAN with a U missed measured ones by 0.5 eV on average, and was about as often too wide as too narrow.", "r²SCAN+U can choose the wrong magnetic order, or give one to a crystal that really has none."], "caution": "Some of these results are doubtful; see the notes after them.", "values": {"sites": {"Li": {"Vzz_1e21_V_per_m2": -0.066, "asymmetry": 0.94, "isotope": "7Li", "quadrupole_coupling_size_MHz": 0.063, "highest_NQR_line_MHz": 0.036}, "Co": {"Vzz_1e21_V_per_m2": 16.6, "asymmetry": 0.06, "Vzz_axis": "at 78° to its shortest bond (to O)", "isotope": "59Co", "quadrupole_coupling_size_MHz": 168, "highest_NQR_line_MHz": 36.0}, "P": {"Vzz_1e21_V_per_m2": 6.0, "asymmetry": 0.49}, "O1": {"Vzz_1e21_V_per_m2": 12.0, "asymmetry": 0.66, "isotope": "17O", "quadrupole_coupling_size_MHz": 7.43, "highest_NQR_line_MHz": 2.08}, "O2": {"Vzz_1e21_V_per_m2": 9.29, "asymmetry": 0.27, "isotope": "17O", "quadrupole_coupling_size_MHz": 5.75, "highest_NQR_line_MHz": 1.7}, "O3": {"Vzz_1e21_V_per_m2": 8.73, "asymmetry": 0.33, "isotope": "17O", "quadrupole_coupling_size_MHz": 5.41, "highest_NQR_line_MHz": 1.59}, "O4": {"Vzz_1e21_V_per_m2": 8.37, "asymmetry": 0.17, "isotope": "17O", "quadrupole_coupling_size_MHz": 5.18, "highest_NQR_line_MHz": 1.55}}}, "structure": {"cell": {"a": 15.334, "b": 4.902, "c": 8.765, "beta": 114.58}, "sites": [["Li", "8f", 0.1894, 0.1417, 0.0509], ["Co", "4a", 0, 0, 0], ["P", "8f", 0.1025, 0.3686, 0.313], ["O", "4e", 0, 0.5279, 0.25], ["O", "8f", 0.1004, 0.1525, 0.4373], ["O", "8f", 0.1044, 0.2339, 0.1569], ["O", "8f", 0.1783, 0.4189, 0.8872]], "relaxed_in": "r²SCAN+U (U = 2.3 eV on Co)", "starting_structure": "a calculated one from the Materials Project"}, "ground_state": {"method": "r²SCAN+U", "program": "dft", "energy_above_hull_meV_per_atom": 25, "magnetic_order": "antiferromagnetic"}, "notes_on_the_results": {"notes": ["Among the atoms of Co, Vzz lies along 2 different directions.", "By Löwdin's projections, Co's d orbitals hold 7.18 electrons, and dxy + dx²−y² − (dxz + dyz)/2 − dz² is +0.10, with z along the axis of Vzz. These counts move charge from anions to cations, so they compare only between sites with like neighbours, and to about 0.03 electron. A positive imbalance makes Vzz more positive, but uneven p orbitals, which aren't counted, often outweigh it.", "Where the asymmetry is near 1, Vzz's sign and axis say little.", "The remaining notes are on the crystal's structure and ground state.", "Another structure of this formula, one from the Materials Project in space group P2_1, lies 16 meV per atom below the crystal.", "The electrons with a U may settle in several states, and this is the lowest that a search found in this cell."]}, "run_times": {"this_property": ["r²SCAN+U single point with electric field gradients (24 atoms, 160 k-points, spin-polarised): 97 s on 16 vCPUs (Intel Xeon).", "r²SCAN+U single point (24 atoms, 160 k-points, spin-polarised): 1.8 min on 16 vCPUs (Intel Xeon).", "Together these used 55 vCPU-minutes."]}}